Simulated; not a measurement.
{"formula": "BaZnTiF7", "space_group": "P2_1/c", "property": "refractive index and optical absorption", "method": {"name": "r²SCAN+U by independent particles, moved to HSE06's gap, without excitons, local fields, phonons or spin–orbit coupling", "program": "dft", "known_error": "We have no test on magnets, and in our tests on 54 other crystals with direct gaps over 1.2 eV, it missed the refractive index measured below the gap by 3% on average."}, "notes": ["In a magnet one shift for all transitions is crude, and those within an ion's own shell, which colour many such crystals, are missing.", "The onsets share the error of HSE06's gap. In our tests on 44 magnetic insulators of 3d metals, HSE06 missed the measured gap, mostly an edge of absorption, by 0.7 eV on average, and was usually too wide.", "The remaining notes are on the crystal's structure and ground state.", "In our tests on five chlorides and bromides, the gap in r²SCAN with a U was up to 1.5 eV too narrow. We have tested no fluoride, whose gap may be several eV too narrow.", "r²SCAN+U can choose the wrong magnetic order, or give one to a crystal that really has none.", "A U can give moments to a compound with one d electron that really has none, as it does the metal SrVO₃, and VO₂, whose ions really pair."], "caution": "Some of these results are doubtful; see the notes after them.", "values": {"refractive_index_at_long_wavelengths": 1.55, "electronic_permittivity": 2.41, "refractive_index_at_589_nm": 1.56, "refractive_index_at_589_nm_by_polarisation": {"at 24° from a": 1.55, "along b": 1.56, "at 27° from c": 1.58}, "birefringence_at_long_wavelengths": 0.025, "birefringence_at_589_nm": 0.026, "abbe_number": 74, "onset_of_direct_absorption_at_1_per_μm_eV": 6.64, "onset_above_band_gap_eV": 3.22, "onset_of_direct_absorption_at_10_per_μm_eV": 7.98, "direct_absorption_at_589_nm_per_μm": 0, "efficiency_of_an_ideal_solar_cell_0.5_μm_thick_by_direct_absorption_percent": 0.3}, "structure": {"cell": {"a": 5.665, "b": 9.923, "c": 9.56, "beta": 92.84}, "sites": [["Ba", "4e", 0.2344, 0.1844, 0.0014], ["Zn", "4e", 0.1936, 0.6016, 0.8101], ["Ti", "4e", 0.3045, 0.6102, 0.1893], ["F", "4e", 0.0167, 0.7113, 0.2481], ["F", "4e", 0.1067, 0.5399, 0.6242], ["F", "4e", 0.131, 0.0559, 0.6254], ["F", "4e", 0.2434, 0.6932, 0.0039], ["F", "4e", 0.3805, 0.0546, 0.3786], ["F", "4e", 0.3939, 0.5416, 0.3679], ["F", "4e", 0.4746, 0.7175, 0.7502]], "relaxed_in": "r²SCAN+U (U = 1.4 eV on Ti)", "starting_structure": "a calculated one from the Materials Project"}, "ground_state": {"method": "r²SCAN+U", "program": "dft", "energy_above_hull_meV_per_atom": 3, "magnetic_order": "ferromagnetic", "kind_of_order_is_decided_in_this_method": false}, "notes_on_the_results": {"notes": ["Every transition is moved up by 1.30 eV, which makes the least direct gap 3.44 eV, as in HSE06. That is also its band gap, to within 0.02 eV.", "The transition across r²SCAN+U's least direct gap, at Γ, is forbidden or nearly so: its Kane energy 2|p|²/m is under 0.01 eV. No transition at that point up to 3.0 eV higher has a mean Kane energy of 1 eV.", "Direct absorption that is under 1 per μm, but can still matter in a thick piece, begins at the least direct gap of 3.44 eV.", "Some polarisation reaches 1 per μm at 3.50 eV, but from 3.57 to 6.62 eV none does, and only at 6.69 eV do they all. The first polarisation lies nearly perpendicular to the ab plane and the last along b, 90° apart. In between, the strongest absorption falls back to 0.00 per μm, at 3.76 eV.", "Up to 10 eV, the mean ε₂, smoothed by 0.1 eV, has a peak of 1.3 at 9.1 eV.", "A weaker band lies below the main absorption, and the onset at 1 per μm may be either's.", "The remaining notes are on the crystal's structure and ground state.", "The magnetic order is undecided, since the lowest states are too close to rank with confidence.", "The gap depends on the order: in r²SCAN+U and on the same k-points, another state, with opposed spins and no net moment, has a gap that is 0.06 eV wider."]}, "run_times": {"this_property": ["HSE06 single point with band energies (40 atoms, 16 k-points, bands at 4 k-points, spin-polarised): 2.2 min on 32 vCPUs (Intel Xeon).", "r²SCAN+U single point with independent-particle optics (40 atoms, 84 k-points, 324 bands, k·p interpolation between the k-points, spin-polarised): 2.2 min on 16 vCPUs (AMD EPYC).", "r²SCAN+U single point with independent-particle optics (40 atoms, 84 k-points, 1 k-point for the optics, 96 empty bands, spin-polarised): 2.6 min on 16 vCPUs (AMD EPYC).", "Together these used 2.4 vCPU-hours."]}}